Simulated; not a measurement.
{"material": "rutile TiO₂ with 2 Ta for Ti and 2 N for O in 8 formula units, in the lowest arrangement found, stress-free", "wanted": "its energy against competing phases", "series": ["rutile TiO₂ with 2 M for Ti and 2 N for O in 8 formula units, in the lowest arrangement found, stress-free: M changes", "rutile TiO₂ with n times 1 Ta for Ti and 1 N for O, in the lowest arrangement found, stress-free: the share changes"], "method": "Plane-wave PAW DFT in VASP 6.6.1 (a patched build, r10), at 0 K and without spin, in a neutral periodic cell, Ti₆Ta₂O₁₄N₂. It has a cutoff of 600 eV, mostly the GW potentials, a correction for Pulay stress, and 16 k-points, moved a quarter of a step off Γ. The learned potential PET-MAD relaxed all 96 distinct arrangements of the added and missing atoms. It then searched for distortions from 222 shaken starts, and PBEsol relaxed its lowest 6 minima and went on from the lowest. The arrangements had two searches, of which the second and longer favoured symmetric ones, and replaced the first only if PBEsol put it 3 meV per formula unit lower. As the cell repeats, its added Ta atoms form endless rows of sites under 4.7 Å apart. Each functional relaxed the atoms and the lattice itself, and went on downhill wherever a vibration at Γ was unstable, alone or with a strain, whose stiffness was taken from the learned potential. So only distortions with this cell's period were tried. Each other phase has its own search and relaxations, in a cell and on a k-mesh of its own. The α-PbO₂-type cell had no test of its vibrations in DFT. HSE06's energies are for the r²SCAN+rVV10 structures, as PBEsol's on a fine k-mesh plus the hybrid's change from it on a coarse one.", "definitions": "A formula unit is that of the undoped host, TiO₂, with its share of any added or missing atoms. Energies have no zero-point or thermal part, and no surfaces. A cell's framework is the bonds of the cations on Ti's sites, up to 1.3 times each one's mean length. The cell counts as its phase while it keeps most of the ideal framework's bonds, gains few others, and keeps roughly its shape, so it may be tilted, distorted, or rebuilt around a dopant. Coordinations are Hoppe's effective ones.", "known_errors": ["Against measurements, where the first method is judged by marks that were set beforehand.", "The enthalpy from undoped rutile to anatase, brookite and α-PbO₂-type TiO₂, in r²SCAN+rVV10, PBEsol, the LDA and HSE06: 3 changes are off by 169%, 287%, 240% and 305% of their mean size (mark 50%); the sign is right in 0, 0, 0 and 0 of 3 (mark 100%). That misses.", "Every method here puts undoped anatase, brookite and α-PbO₂-type TiO₂ below rutile, though all three are measured to lie above it.", "In four cases, finer k-meshes moved these energies by up to 1.5 meV per formula unit (6% of that difference), and HSE06's by up to 4 meV (1% of that one).", "A doped cell is one arrangement, and not an average over them. So the arrangement, and the cell's shape, can decide the sign of a change, and of a trend with the share.", "The learned potential slightly favours polar forms. Of the first 135 cells that were searched again from another seed, two ended lower, by 1 and 4 meV per formula unit. "], "the anatase phase's energy over the rutile one's, in meV per formula unit": {"r²SCAN+rVV10": -27.9, "PBEsol": -83.5, "LDA": -60.0, "HSE06": -120.7, "methods_agree_on_the_sign": "yes"}, "the α-PbO₂-type phase's energy over the rutile one's, in meV per formula unit": {"r²SCAN+rVV10": -29.0, "PBEsol": -23.5, "LDA": -35.8, "HSE06": -8.3, "methods_agree_on_the_sign": "yes"}, "changes": {"from": "rutile TiO₂, stress-free", "the anatase phase's energy over the rutile one's, in meV per formula unit": {"r²SCAN+rVV10": -23.6, "PBEsol": -20.7, "LDA": -25.4, "HSE06": -29.4, "methods_agree_on_the_sign": "yes"}, "the α-PbO₂-type phase's energy over the rutile one's, in meV per formula unit": {"r²SCAN+rVV10": -2.4, "PBEsol": -1.1, "LDA": -7.3, "HSE06": -2.1, "methods_agree_on_the_sign": "too close to tell"}}, "each_phase_in_r²SCAN+rVV10": {"rutile": {"space_group": "P1", "a_b_c_A": [4.647, 4.646, 2.993], "volume_per_formula_unit_A3": 32.31, "mean_bond_A_and_coordination": {"Ta": [1.997, 5.9], "Ti": [1.964, 5.8]}, "framework's_bonds": {"ideal": 48, "lost": 0, "new": 0}, "largest_shift_from_an_ideal_site_A": 0.13, "HSE06_gap_eV": 3.07}, "anatase": {"space_group": "P222_1", "a_b_c_A": [3.816, 3.816, 9.688], "volume_per_formula_unit_A3": 35.28, "mean_bond_A_and_coordination": {"Ti": [1.956, 5.9], "Ta": [1.996, 5.9]}, "framework's_bonds": {"ideal": 48, "lost": 0, "new": 0}, "largest_shift_from_an_ideal_site_A": 0.12, "HSE06_gap_eV": 2.37}, "α-PbO₂-type": {"space_group": "P-1", "a_b_c_A": [4.591, 5.553, 4.95], "volume_per_formula_unit_A3": 31.55, "mean_bond_A_and_coordination": {"Ti": [1.956, 5.6], "Ta": [1.992, 5.7]}, "framework's_bonds": {"ideal": 48, "lost": 0, "new": 0}, "largest_shift_from_an_ideal_site_A": 0.09, "HSE06_gap_eV": 3.3}}, "run_times": ["a search with the learned potential PET-MAD, 3 runs (24 atoms): 149 to 204 s each on 16 vCPUs (AMD EPYC).", "a search with the learned potential PET-MAD, 3 runs (24 atoms): 134 to 185 s each on 32 vCPUs (AMD EPYC).", "PBEsol permittivity and Born charges by perturbation theory in Quantum ESPRESSO (24 atoms): 3,783 s on 16 vCPUs (AMD EPYC).", "PBEsol forces on displaced atoms in Quantum ESPRESSO, 3 runs (24 atoms): 689 to 887 s each on 16 vCPUs (AMD EPYC)."]}